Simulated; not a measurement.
{"formula": "Na2LaReN4", "space_group": "Pmn2_1", "property": "Bader charges", "method": {"name": "r²SCAN, with Bader's analysis of the density", "program": "our DFT code", "known_error": "In our tests on over 100 crystals, our DFT code's and VASP's mean charges of an element differed by 0.01 e in the median, and by about 0.3 e at most, in perchlorates, where our DFT code's match a calculation with all the electrons."}, "notes": ["Sites are numbered by element in the order of the structure's list, and are given only where an element's atoms differ by 0.05 e or more.", "A Bader charge is not an oxidation state: in a salt it's usually smaller, and in an alloy it also counts how the atoms share the space.", "Our own script averages the atoms' charges, and gives any maximum of the density on a bond between two like atoms of a non-metal or metalloid to those atoms.", "The values leave out spin–orbit coupling.", "The remaining notes are on the crystal's structure and ground state.", "The gap in r²SCAN is typically 20 to 30% too narrow, by our tests."], "values": {"mean_charges_e": {"Na": 0.85, "La": 1.96, "Re": 2.24, "N": -1.48}, "charges_of_unlike_sites_e": {"N1": -1.48, "N2": -1.43, "N3": -1.5}, "mean_basin_volumes_Å3": {"Na": 9.2, "La": 22.8, "Re": 13.4, "N": 20.2}}, "structure": {"cell": {"a": 7.184, "b": 6.731, "c": 5.608}, "sites": [["Na", "4b", 0.2424, 0.1481, 0], ["La", "2a", 0, 0.3728, 0.4927], ["Re", "2a", 0, 0.6826, 0.0234], ["N", "2a", 0, 0.4175, 0.9546], ["N", "2a", 0, 0.6923, 0.3441], ["N", "4b", 0.2122, 0.8018, 0.9183]], "relaxed_in": "r²SCAN", "starting_structure": "a calculated one from the Alexandria database"}, "ground_state": {"method": "r²SCAN", "program": "our DFT code", "energy_above_hull_meV_per_atom": 0, "magnetic_order": "none"}, "run_times": {"this_property": ["Our DFT code, r²SCAN single point with Bader charges (16 atoms, 160 k-points): 29 s on 4 vCPUs (AMD EPYC)."]}}